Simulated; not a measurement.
{"material": "Pnma MoGe₂(001) on P6₃/mmc Ti₃SiC₂(0001)", "family": "joints between two conductors", "design": {"substrate": "Ti3SiC2", "film": "MoGe2", "fit": 1}, "method": "One abrupt interface between two stoichiometric slabs in vacuum, at 0 K, with the film strained to the substrate. Each crystal was relaxed beforehand in r²SCAN+rVV10 in VASP. The learned potential PET-MAD ranked its faces and endings, and with D3 chose the arrangement, and but for a ferromagnet set the film's thinning and inner displacements and each slab's far face, which DFT holds as they are. r²SCAN+rVV10 in our DFT code (PAW, 480 eV, dipole correction) relaxed up to 6 Å on each side of the interface, and the same atoms of each slab alone, for up to three pairs of endings. The values are those of the pair with the highest work of separation less what its two cuts cost in the potential.", "check_against_measurements": {"summary": "The works were compared with published values for 30 pairs. The 6 pairs of solid elements, whose values rest on estimated surface energies, were 0.27 J/m² off (root mean square), but the 24 of a metal on a carbide, nitride or boride, mostly measured as liquid drops and then raised by 28% (the median by which the solid metals' calculated surface energies exceed their liquids' measured surface tensions), were 1.3 J/m² too high on average, and their differences hardly beat predicting none (1.15 against 1.26 J/m²). The work functions of 41 faces, nearly all of elements, were 0.31 eV off, and 0.11 eV too low on average. Works between other compounds, and the distance, are unchecked. About a fifth of the library was added after this comparison: most of its magnets, ordered alloys and semimetals, every crystal of over 24 atoms, and those with Pr, Nd or a noble gas.", "properties": {"work of separation": {"bar": "missed, with an error in a change of 1.18 J/m², against a bar of 0.45 and 1.44 for predicting no change", "least_change_taken_as_resolved": "1.45 J/m²"}, "contact potential": {"bar": "missed, with an error in a change of 0.41 eV, against a bar of 0.30 and 0.82 for predicting no change", "least_change_taken_as_resolved": "0.45 eV"}}}, "known_limit": "Where a line on other endings gives only their values, their warnings weren't printed. Such an ending may have a field, charge in its bands, next to no gap or rearranged atoms, as about half of those in a test of junctions did.", "warnings": ["Nothing tests whether the two crystals would react, or whether this interface could be grown. Other faces, endings or oxygen contents can give very different values."], "substrate": {"formula": "Ti3SiC2", "space_group": "P6_3/mmc", "lattice_lengths_A": [3.066, 3.066, 17.651], "face": "(0001)", "cells_in_the_ending": 1, "outer_planes_before_relaxing": "Ti, C at 1.1 Å, Ti at 2.4 Å", "bare_work_function_eV": 4.83}, "film": {"formula": "MoGe2", "space_group": "Pnma", "lattice_lengths_A": [6.334, 3.451, 8.56], "face": "(001)", "cells_in_the_ending": 1, "outer_planes_before_relaxing": "Ge, Mo at 0.3 Å, Mo at 1.7 Å, Ge at 2.0 Å", "bare_work_function_eV": 4.27}, "fit": "3 cells of MoGe₂(001) on 8 of Ti₃SiC₂(0001), with [100] along [11-20], in 65.1 Å² and 150 atoms; the film is strained by +2.6% and −3.2% in the plane and +0.3% along its normal", "values": {"work_of_separation_J_per_m2": 3.85, "shortest_distance_across_A": 2.51, "contact_potential_eV": -0.55}, "standard_errors": {"work_of_separation_J_per_m2": 0.04, "contact_potential_eV": 0.54, "shortest_distance_across_A": 0.05}, "definitions": {"work_of_separation_J_per_m2": "The energy to part the interface into two relaxed slabs, with the film still strained.", "shortest_distance_across_A": "The shortest distance between an atom of the substrate and one of the film.", "contact_potential_eV": "The film's work function less the substrate's, on the bare faces that join.", "standard_errors": "Rough allowances for tied endings, a field in a slab or charge in r²SCAN's bands. They aren't statistical, and leave out the method's own error."}, "search": ["the learned potential PET-MAD, with D3's dispersion, relaxed 64 placings of 4 pairs of endings, and has a work of separation of 4.22 J/m² for this one", "Ti₃SiC₂ ends, before relaxing and in one cell of its face, in Ti, C at 1.1 Å, Ti at 2.4 Å", "MoGe₂ ends, before relaxing and in one cell of its face, in Ge, Mo at 0.3 Å, Mo at 1.7 Å, Ge at 2.0 Å"], "other_endings": ["in the same DFT with MoGe₂ ending in Ge, Ge at 0.7 Å, Ge at 1.5 Å, Mo at 1.8 Å, which ranks 0.09 J/m² behind: contact potential +0.53 eV and work of separation 3.77 J/m²", "in the same DFT with Ti₃SiC₂ ending in Si, Ti at 2.0 Å, which ranks 0.26 J/m² behind: contact potential −0.49 eV and work of separation 3.31 J/m²", "another pair of endings ties with the first, in this ranking or in the potential's alone, so its values could have come first"], "bonding": "shortest distance across 2.51 Å (Mo–Ti, the film's atom first); contacts within 1.17 times their covalent radii and 0.7 Å of both atoms' shortest: Mo–Ti 10.7 per nm² at 2.51–3.34 Å, Ge–Ti 10.7 per nm² at 2.52–2.83 Å", "structure": {"cell_A": [[6.132, 0.0, 0.0], [0.0, 10.621, 0.0], [0.0, 0.0, 43.2]], "symbols": "Si Ti C Ti C Ti Si Ti C Ti C Ti Si Ti C Ti C Ti Si Ti C Ti C Ti Si Ti C Ti C Ti Si Ti C Ti C Ti Si Ti C Ti C Ti Si Ti C Ti C Ti Si Ti C Ti C Ti Si Ti C Ti C Ti Si Ti C Ti C Ti Si Ti C Ti C Ti Si Ti C Ti C Ti Si Ti C Ti C Ti Si Ti C Ti C Ti Si Ti C Ti C Ti Ge Ge Ge Mo Mo Ge Ge Ge Ge Mo Mo Ge Ge Ge Ge Mo Mo Ge Ge Ge Ge Mo Mo Ge Ge Ge Ge Mo Mo Ge Ge Ge Ge Mo Mo Ge Ge Ge Ge Mo Mo Ge Ge Ge Ge Mo Mo Ge Ge Ge Ge Mo Mo Ge", "substrate_atoms": 96, "positions_from_the_learned_potential_A": [[0.0, 0.01, 6.67], [0.0, 1.77, 8.82], [1.53, 0.88, 9.93], [0.0, 0.0, 11.21], [0.0, 1.77, 12.5], [1.53, 0.89, 13.6], [0.0, 0.0, 15.63], [1.53, 0.89, 17.65], [6.13, 1.77, 18.75], [0.01, 0.0, 20.05], [1.5, 0.88, 21.29], [6.1, 1.75, 22.52], [3.07, 0.01, 6.67], [3.07, 1.77, 8.82], [4.6, 0.88, 9.93], [3.07, 0.0, 11.21], [3.07, 1.77, 12.5], [4.6, 0.89, 13.6], [3.07, 0.0, 15.63], [4.6, 0.89, 17.65], [3.07, 1.78, 18.75], [3.05, 0.01, 20.01], [4.62, 0.89, 21.31], [3.07, 1.73, 22.34], [1.54, 2.66, 6.67], [1.53, 4.43, 8.82], [3.07, 3.54, 9.93], [1.53, 2.66, 11.21], [1.53, 4.43, 12.5], [3.07, 3.54, 13.6], [1.53, 2.66, 15.63], [3.07, 3.54, 17.65], [1.53, 4.42, 18.75], [1.52, 2.65, 20.04], [3.08, 3.55, 21.3], [1.59, 4.42, 22.34], [0.0, 5.32, 6.67], [0.0, 7.08, 8.82], [1.53, 6.2, 9.93], [0.0, 5.31, 11.21], [0.0, 7.08, 12.5], [1.53, 6.2, 13.6], [0.0, 5.31, 15.63], [1.53, 6.2, 17.65], [0.0, 7.07, 18.75], [6.12, 5.31, 20.07], [1.51, 6.2, 21.36], [6.1, 7.09, 22.5], [4.6, 2.66, 6.67], [4.6, 4.43, 8.82], [0.0, 3.54, 9.93], [4.6, 2.66, 11.21], [4.6, 4.43, 12.5], [6.13, 3.54, 13.6], [4.6, 2.66, 15.63], [6.13, 3.54, 17.65], [4.6, 4.42, 18.75], [4.61, 2.67, 20.06], [6.13, 3.52, 21.43], [4.56, 4.43, 22.52], [3.07, 5.32, 6.67], [3.07, 7.08, 8.82], [4.6, 6.2, 9.93], [3.07, 5.31, 11.21], [3.07, 7.08, 12.5], [4.6, 6.2, 13.6], [3.07, 5.31, 15.63], [4.6, 6.2, 17.65], [3.07, 7.08, 18.75], [3.08, 5.31, 20.03], [4.62, 6.18, 21.32], [3.09, 7.13, 22.34], [1.54, 7.97, 6.67], [1.53, 9.74, 8.82], [3.07, 8.85, 9.93], [1.53, 7.97, 11.21], [1.53, 9.74, 12.5], [3.07, 8.85, 13.6], [1.53, 7.97, 15.63], [3.07, 8.85, 17.65], [1.53, 9.73, 18.74], [1.52, 7.96, 20.05], [3.05, 8.88, 21.26], [1.56, 9.74, 22.44], [4.6, 7.97, 6.67], [4.6, 9.74, 8.82], [0.0, 8.85, 9.93], [4.6, 7.97, 11.21], [4.6, 9.74, 12.5], [6.13, 8.85, 13.6], [4.6, 7.97, 15.63], [6.13, 8.85, 17.65], [4.6, 9.73, 18.74], [4.62, 7.95, 20.03], [0.01, 8.82, 21.36], [4.57, 9.74, 22.32], [1.16, 8.0, 36.53], [2.99, 9.77, 35.83], [4.88, 7.99, 34.8], [0.66, 9.76, 34.53], [3.69, 9.76, 33.26], [1.75, 7.99, 32.93], [6.07, 9.76, 32.07], [4.38, 7.99, 31.43], [2.56, 9.75, 30.61], [0.62, 7.99, 30.27], [3.69, 7.99, 28.96], [5.63, 9.75, 28.59], [1.31, 8.0, 27.78], [3.02, 9.75, 27.12], [4.83, 8.0, 26.13], [0.65, 9.75, 25.95], [3.65, 9.75, 24.67], [1.76, 7.95, 24.42], [1.16, 0.92, 36.53], [2.99, 2.69, 35.83], [4.88, 0.91, 34.8], [0.66, 2.68, 34.53], [3.69, 2.68, 33.26], [1.75, 0.91, 32.93], [6.07, 2.68, 32.07], [4.38, 0.91, 31.43], [2.56, 2.67, 30.61], [0.62, 0.91, 30.27], [3.69, 0.89, 28.96], [5.64, 2.67, 28.6], [1.31, 0.89, 27.78], [3.03, 2.64, 27.16], [4.83, 0.89, 26.12], [0.63, 2.67, 25.99], [3.73, 2.73, 24.7], [1.79, 0.93, 24.47], [1.16, 4.46, 36.53], [2.99, 6.23, 35.83], [4.88, 4.45, 34.8], [0.66, 6.22, 34.53], [3.69, 6.22, 33.26], [1.75, 4.45, 32.93], [6.07, 6.22, 32.07], [4.38, 4.45, 31.43], [2.56, 6.21, 30.61], [0.62, 4.45, 30.27], [3.69, 4.44, 28.96], [5.64, 6.22, 28.6], [1.33, 4.44, 27.81], [3.02, 6.24, 27.16], [4.84, 4.45, 26.28], [0.64, 6.23, 25.99], [3.73, 6.16, 24.71], [1.95, 4.45, 24.81]], "relaxed_positions_A": [[0.0, 0.01, 6.67], [0.0, 1.77, 8.82], [1.53, 0.88, 9.93], [0.0, 0.0, 11.21], [0.0, 1.77, 12.5], [1.53, 0.89, 13.6], [0.0, 0.0, 15.63], [1.53, 0.89, 17.65], [6.13, 1.77, 18.76], [0.01, 0.0, 20.03], [1.5, 0.88, 21.29], [6.1, 1.73, 22.49], [3.07, 0.01, 6.67], [3.07, 1.77, 8.82], [4.6, 0.88, 9.93], [3.07, 0.0, 11.21], [3.07, 1.77, 12.5], [4.6, 0.89, 13.6], [3.07, 0.0, 15.63], [4.6, 0.89, 17.65], [3.07, 1.78, 18.75], [3.05, 0.0, 19.99], [4.62, 0.89, 21.3], [3.09, 1.73, 22.34], [1.54, 2.66, 6.67], [1.53, 4.43, 8.82], [3.07, 3.54, 9.93], [1.53, 2.66, 11.21], [1.53, 4.43, 12.5], [3.07, 3.54, 13.6], [1.53, 2.66, 15.63], [3.07, 3.54, 17.65], [1.53, 4.43, 18.76], [1.52, 2.65, 20.03], [3.08, 3.54, 21.31], [1.58, 4.43, 22.35], [0.0, 5.32, 6.67], [0.0, 7.08, 8.82], [1.53, 6.2, 9.93], [0.0, 5.31, 11.21], [0.0, 7.08, 12.5], [1.53, 6.2, 13.6], [0.0, 5.31, 15.63], [1.53, 6.2, 17.65], [0.0, 7.08, 18.76], [6.12, 5.31, 20.05], [1.51, 6.2, 21.35], [6.1, 7.11, 22.48], [4.6, 2.66, 6.67], [4.6, 4.43, 8.82], [0.0, 3.54, 9.93], [4.6, 2.66, 11.21], [4.6, 4.43, 12.5], [6.13, 3.54, 13.6], [4.6, 2.66, 15.63], [6.13, 3.54, 17.65], [4.6, 4.42, 18.76], [4.61, 2.67, 20.04], [6.13, 3.52, 21.41], [4.56, 4.42, 22.51], [3.07, 5.32, 6.67], [3.07, 7.08, 8.82], [4.6, 6.2, 9.93], [3.07, 5.31, 11.21], [3.07, 7.08, 12.5], [4.6, 6.2, 13.6], [3.07, 5.31, 15.63], [4.6, 6.2, 17.65], [3.06, 7.08, 18.75], [3.08, 5.31, 20.02], [4.62, 6.19, 21.33], [3.08, 7.12, 22.34], [1.54, 7.97, 6.67], [1.53, 9.74, 8.82], [3.07, 8.85, 9.93], [1.53, 7.97, 11.21], [1.53, 9.74, 12.5], [3.07, 8.85, 13.6], [1.53, 7.97, 15.63], [3.07, 8.85, 17.65], [1.53, 9.73, 18.75], [1.52, 7.97, 20.02], [3.05, 8.87, 21.26], [1.55, 9.74, 22.41], [4.6, 7.97, 6.67], [4.6, 9.74, 8.82], [0.0, 8.85, 9.93], [4.6, 7.97, 11.21], [4.6, 9.74, 12.5], [6.13, 8.85, 13.6], [4.6, 7.97, 15.63], [6.13, 8.85, 17.65], [4.6, 9.74, 18.75], [4.61, 7.96, 20.01], [-0.0, 8.83, 21.35], [4.57, 9.74, 22.33], [1.17, 8.0, 36.51], [3.0, 9.77, 35.81], [4.9, 7.99, 34.78], [0.67, 9.76, 34.51], [3.71, 9.76, 33.24], [1.76, 7.99, 32.91], [6.08, 9.76, 32.05], [4.39, 7.99, 31.41], [2.58, 9.75, 30.59], [0.64, 7.99, 30.25], [3.7, 8.0, 28.93], [5.64, 9.76, 28.58], [1.3, 7.99, 27.75], [3.0, 9.76, 27.12], [4.83, 8.01, 26.22], [0.63, 9.76, 25.92], [3.69, 9.79, 24.68], [1.83, 7.98, 24.43], [1.17, 0.92, 36.51], [3.0, 2.69, 35.81], [4.9, 0.91, 34.78], [0.67, 2.68, 34.51], [3.71, 2.68, 33.24], [1.76, 0.91, 32.91], [6.08, 2.68, 32.05], [4.39, 0.91, 31.41], [2.58, 2.67, 30.59], [0.64, 0.91, 30.25], [3.7, 0.89, 28.93], [5.64, 2.67, 28.58], [1.3, 0.9, 27.76], [3.02, 2.66, 27.16], [4.83, 0.9, 26.24], [0.62, 2.67, 25.96], [3.77, 2.7, 24.72], [1.81, 0.93, 24.45], [1.17, 4.46, 36.51], [3.0, 6.23, 35.81], [4.9, 4.45, 34.78], [0.67, 6.22, 34.51], [3.71, 6.22, 33.24], [1.76, 4.45, 32.91], [6.08, 6.22, 32.05], [4.39, 4.45, 31.41], [2.58, 6.21, 30.59], [0.64, 4.45, 30.25], [3.71, 4.45, 28.93], [5.64, 6.23, 28.58], [1.32, 4.45, 27.78], [3.02, 6.24, 27.14], [4.85, 4.44, 26.31], [0.63, 6.22, 25.93], [3.79, 6.18, 24.71], [2.03, 4.45, 24.83]], "largest_force_eV_per_A": 0.063}, "run_times": ["structure search with the learned potential PET-MAD and D3 (150 atoms): 315 s on 16 vCPUs (AMD EPYC).", "r²SCAN+rVV10 relaxation of a slab in our DFT code, 7 runs (54 to 150 atoms): 99 to 667 s each on 16 vCPUs (AMD EPYC, Intel Xeon).", "r²SCAN+rVV10 single point of a slab in our DFT code, 3 runs (150 atoms): 334 to 655 s each on 60 vCPUs (AMD EPYC).", "r²SCAN+rVV10 single point of a slab in our DFT code, 4 runs (54 to 96 atoms): 61 to 233 s each on 16 vCPUs (AMD EPYC, Intel Xeon)."]}